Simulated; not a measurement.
{"formula": "FePt6In", "space_group": "P4/mmm", "property": "magnetocrystalline anisotropy and orbital moments", "method": {"name": "r²SCAN with spin–orbit coupling, in the projected form, by second variation, summed by tetrahedra", "program": "dft", "known_error": "On 20 ferromagnetic metals in our tests, given their measured structures and orders, it had the measured easy direction for 16 and the anisotropy constant within a factor of two for 10, but another order can reverse its sign. r²SCAN has no unique form for spins that can tilt. On 60 random magnets with small cells, in the DFT code but with smearing, older PAW data and coarser k-meshes, the spin–orbit part in its multicollinear form, which we trust less, differed from the projected form's by a median of 21%, and had the other sign for 6. In the projected form, second variation came within 10% of self-consistent runs for 56 of the 58 of those that had both."}, "notes": ["These values belong to the calculated collinear order, which may well not be the real one, and another order would have others.", "In the calculated order, spins are opposed in half of the Fe–Fe pairs at 3.95 Å and in all at 5.58 Å. The real crystal's pattern can be another.", "The anisotropy is for 0 K, and includes the dipolar energy. We haven't tested the orbital moments against measurements.", "An element's sites are numbered as they come in the structure.", "The remaining notes are on the crystal's structure and ground state.", "r²SCAN can give a metal moments that are too large, or that the real one lacks, and can choose the wrong order."], "caution": "Some of these results are doubtful; see the notes after them.", "values": {"anisotropy_constant_MJ_per_m3": 0.27, "anisotropy_energy_meV_per_magnetic_atom": 0.21, "easy_axis": "a", "hard_axis": "c", "direction_is_clear_of_the_k_point_error": true, "orbital_moments_μB": {"spins along a": {"Fe": 0.049, "Pt3": 0.013}, "spins along b": {"Fe": 0.064, "Pt3": 0.036}}}, "structure": {"cell": {"a": 3.945, "c": 7.928}, "sites": [["Fe", "1a", 0, 0, 0], ["Pt", "1c", 0.5, 0.5, 0], ["Pt", "1d", 0.5, 0.5, 0.5], ["Pt", "4i", 0, 0.5, 0.2385], ["In", "1b", 0, 0, 0.5]], "relaxed_in": "r²SCAN", "starting_structure": "a calculated one from the Alexandria database"}, "ground_state": {"method": "r²SCAN", "program": "dft", "energy_above_hull_meV_per_atom": 0, "magnetic_order": "antiferromagnetic", "kind_of_order_is_decided_in_this_method": false}, "notes_on_the_results": {"notes": ["Spin–orbit coupling is added to the collinear state by second variation. In r²SCAN the spin moments within atomic spheres are Fe ±3.64; Pt3 ±0.10 and 0.00 μB.", "The easiest direction is a. Spins along b cost 0.210 meV per magnetic atom more, and along c, the hardest, 0.425. The barrier between the first two is K = 0.273 MJ/m³, to within about 0.040 from the k-points and how they are summed. The order has less symmetry than the crystal, and this is for the domain whose spins are reversed by the shortest step along b and kept by that along a.", "In meV per magnetic atom, the energy along b less that along a is made of +0.165 from spin–orbit coupling in second variation with smearing, −0.021 from removing the smearing and +0.066 from the dipolar fields between the atoms (without a sample's shape). Half the change in each element's spin–orbit energy is Fe −0.137, Pt +0.639, In −0.051. That splits what two elements cause together equally between them, and would add up to the first part if second order were exact. Here the shares add up to +0.451, which is far from it, so they are at best a rough guide to which element causes the anisotropy.", "Orbital moments are means over a site's atoms, projected on orthogonalised (Löwdin) atomic orbitals, in second variation, and positive where parallel to the atom's spin.", "The elements' parts add up to far more than the first part, as second order isn't enough, so second variation may be far off a self-consistent result.", "The dipolar part is summed over the spin density of the run without spin–orbit coupling. It leaves out each atom's field on itself, taking an atom to be all the points that lie nearest to it.", "In its projected form, r²SCAN sees the spin density only along the direction that is being tested, so a tilt of the spins away from that direction has no exchange field.", "By the DFT code's own check, second variation's spin–orbit part may be off even in sign, through terms of higher order in the coupling or too coarse a k-mesh.", "The finest k-mesh has 4,050 points. The directions' energies are summed on it by tetrahedra, which have no smearing but converge more slowly with the k-mesh. The density, the spin and orbital moments and the elements' shares have a Gaussian smearing of 0.1 eV. The PAW data and the cutoff, of 627 eV, are the defaults of the DFT code.", "The remaining notes are on the crystal's structure and ground state.", "The magnetic order is undecided, since the lowest states are too close to rank with confidence."]}, "run_times": {"this_property": ["r²SCAN single point (16 atoms, 150 k-points, spin-polarised): 36 s on 8 vCPUs (Intel Xeon).", "NumPy and SciPy, dipolar sum over the spin density: 7 s on 8 vCPUs (Intel Xeon).", "r²SCAN single point with force-theorem magnetic anisotropy, continued from the converged state, 2 runs (16 atoms, 150 k-points, spin-polarised): 7.2 min (1,200-point k-mesh for the non-self-consistent bands) and 16 min (4,050-point k-mesh for the non-self-consistent bands) on 8 vCPUs (Intel Xeon).", "Together these used 3.2 vCPU-hours."]}}